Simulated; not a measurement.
{"formula": "NaCaMn2(HPO4)2(PO4)", "space_group": "C2/c", "property": "lattice thermal conductivity", "of": {"temperature_K": 300}, "method": {"name": "the phonons' Boltzmann equation with three-phonon, four-phonon and isotope scattering but none by spins, and wave-like tunnelling between branches, on forces from r²SCAN+U", "program": "The DFT code, phono3py 4.13 and FourPhonon 1.3, with our own scripts for the force constants", "known_error": "In our test of r²SCAN near 300 K on 44 crystals that are bonded in three dimensions, it lay typically 13% above single crystals' measured values and 50% above polycrystals', and one in ten was off by a factor of 2. None of those was a metal or a magnet, or held hydrogen."}, "notes": ["The conductivity is a mean over directions, for the perfect lattice as it is at 0 K, whether or not that survives to this temperature.", "The force constants were fitted to the forces in 36 randomly displaced supercells, with Born charges found by perturbation theory with PBEsol+U, on the crystal as relaxed in that, with a U of 3.9 eV on Mn.", "The forces are those of the antiferromagnetic state that was calculated, at 0 K. Heat that the spins carry is left out, and so is their scattering of phonons. That scattering would lower the lattice's part, above all where the spins are disordered. In our test at 300 K, MnF₂, MnO and MnTe, and NiO and Fe₂O₃ with a U, came out at 0.7 to 1.4 times their measured conductivities, but Cr₂O₃ at 3.4 times.", "The strongest bonds set the cubic forces' share, which says little of a loosely held atom.", "The carriers' medians are weighted by the heat that each mode carries, and that of the free path needn't be the product of the other two. These medians follow whichever modes still carry the heat, so more scattering can raise them.", "Branches are counted from the lowest at each wavevector.", "The phonons' mesh has 126 wavevectors, and a listed mode's share of the heat is that of all its equivalent wavevectors together. The modes nearest Γ also stand for the longer waves that the mesh misses, so their shares, and those of the lowest frequencies, depend on the mesh.", "Tunnelling between branches is in the conductivity, and is left out of the shares of the heat and of the medians.", "Hydrogen's zero-point motion is large, and its effect on the force constants is left out. In our test, r²SCAN gave LiH 1.5 times its measured conductivity, and NaH 3 times a pressed pellet's.", "An element's sites are numbered in the order in which the structure lists them.", "The heat capacity and the diffusivity too are the vibrations' alone.", "Wavevectors q are in the reciprocal axes of the conventional cell.", "The remaining notes are on the crystal's structure and ground state.", "In our tests on oxides of divalent Mn or Ni, the gap in r²SCAN with a U was mostly too narrow, by up to 1.8 eV.", "r²SCAN+U can choose the wrong magnetic order, or give one to a crystal that really has none."], "values": {"conductivity_W_per_m_K": 2.4, "conductivity_by_axis_W_per_m_K": {"a": 2.5, "b": 2.3, "c": 2.5}, "isotopically_pure_conductivity_W_per_m_K": 2.4, "conductivity_in_100_nm_grains_W_per_m_K": 2.0, "conductivity_by_axis_within_one_100_nm_grain_W_per_m_K": {"a": 2.1, "b": 1.9, "c": 2.1}, "frequency_below_which_heat_is_carried_in_100_nm_grains_cm-1": {"50%": 65, "90%": 207}, "percent_of_heat_by_the_lowest_three_branches_in_100_nm_grains": 66, "lattice_thermal_diffusivity_mm2_per_s": 1.0, "isochoric_heat_capacity_MJ_per_m3_K": 2.33, "heat_carriers": {"median_free_path_nm": 19, "median_speed_km_per_s": 3.1, "median_lifetime_ps": 4.7, "percent_of_heat_capacity_that_carries_half_the_heat": 0.55}, "frequency_below_which_heat_is_carried_cm-1": {"50%": 61, "90%": 181}, "percent_of_heat_by_frequency_cm-1": {"0 to 25": 4, "25 to 50": 35, "50 to 75": 28, "75 to 100": 10, "100 to 125": 4, "125 to 150": 4, "150 to 175": 4, "175 to 200": 3, "200 to 225": 1, "225 to 250": 2, "over 250": 5}, "percent_of_heat_by_branch": {"1": 30, "2": 25, "3": 17, "4": 2, "5": 1, "6": 1, "7 to 126": 23}, "modes_that_carry_the_most_heat": [{"branch": 1, "at": "q = (0, 0, 1/7)", "equivalent_wavevectors": 2, "frequency_cm-1": 25, "speed_km_per_s": 3.2, "lifetime_ps": 35, "percent_of_heat": 4.3}, {"branch": 1, "at": "q = (1/3, 0, −1/7)", "equivalent_wavevectors": 2, "frequency_cm-1": 32, "speed_km_per_s": 3.4, "lifetime_ps": 24, "percent_of_heat": 3.9}, {"branch": 3, "at": "q = (0, 1/3, 0)", "equivalent_wavevectors": 2, "frequency_cm-1": 61, "speed_km_per_s": 6.5, "lifetime_ps": 5.7, "percent_of_heat": 3.5}, {"branch": 2, "at": "q = (0, 1/3, 0)", "equivalent_wavevectors": 2, "frequency_cm-1": 33, "speed_km_per_s": 3.3, "lifetime_ps": 20, "percent_of_heat": 3.3}, {"branch": 3, "at": "q = (0, 0, 1/7)", "equivalent_wavevectors": 2, "frequency_cm-1": 49, "speed_km_per_s": 6.0, "lifetime_ps": 7.8, "percent_of_heat": 3.3}, {"branch": 1, "at": "q = (0, 1/3, 0)", "equivalent_wavevectors": 2, "frequency_cm-1": 26, "speed_km_per_s": 2.7, "lifetime_ps": 28, "percent_of_heat": 3.2}, {"branch": 1, "at": "q = (0, 1/3, 1/7)", "equivalent_wavevectors": 4, "frequency_cm-1": 41, "speed_km_per_s": 3.3, "lifetime_ps": 12, "percent_of_heat": 3.1}, {"branch": 2, "at": "q = (1/3, 0, 0)", "equivalent_wavevectors": 2, "frequency_cm-1": 37, "speed_km_per_s": 3.5, "lifetime_ps": 15, "percent_of_heat": 2.8}], "heat_capacity_weighted_anharmonic_linewidth_percent_of_frequency": 2.9, "cubic_forces_at_classical_thermal_displacements_percent_of_harmonic": 14, "four_phonon_percent_of_heat_carrying_phonons_scattering": 15, "tunnelling_percent_of_conductivity": 25}, "structure": {"cell": {"a": 12.523, "b": 12.452, "c": 6.719, "beta": 115.32}, "sites": [["Na", "4e", 0, 0.052, 0.25], ["Ca", "4e", 0, 0.7131, 0.25], ["Mn", "8f", 0.2184, 0.1631, 0.6408], ["H", "8f", 0.1265, 0.5006, 0.8008], ["P", "4e", 0, 0.3099, 0.25], ["P", "8f", 0.2133, 0.1038, 0.1149], ["O", "8f", 0.0451, 0.2373, 0.4565], ["O", "8f", 0.0984, 0.3821, 0.2411], ["O", "8f", 0.1487, 0.0021, 0.5939], ["O", "8f", 0.1527, 0.4223, 0.8402], ["O", "8f", 0.1601, 0.1691, 0.902], ["O", "8f", 0.2171, 0.1704, 0.3082]], "relaxed_in": "r²SCAN+U (U = 1.7 eV on Mn)", "starting_structure": "a measured one from the Crystallography Open Database"}, "ground_state": {"method": "r²SCAN+U", "program": "dft", "energy_above_hull_meV_per_atom": 0, "magnetic_order": "antiferromagnetic"}, "notes_on_the_results": {"notes": ["The conductivity would be 16% higher without four-phonon scattering, and unchanged in the relaxation-time approximation.", "Our own correction for the longest sound waves, which phono3py's mesh samples poorly, gives 15% of the conductivity.", "The grains' walls are taken to scatter every phonon. The conductivity in grains includes 0.62 W/(m K) of tunnelling, which was calculated again with the walls' scattering added to the modes' widths. The values by axis within one grain include tunnelling.", "Tunnelling isn't calculated again for the mean values without four-phonon scattering and with one isotope of each element, but is held at 0.62 W/(m K).", "By the fitted force constants, the lowest optical mode at Γ is 94 cm⁻¹, moving the atoms mostly along c, with 41% of its kinetic energy on O (25% on O1), 39% on Ca and 13% on Mn; and the lowest mode of the waves that double the cell, at q = (1/2, 1/2, 0), is 52 cm⁻¹, moving the atoms mostly along c, with 39% of its kinetic energy on O, 22% on Mn, 18% on P (13% on P2) and 15% on Ca. A mode can be low because its atoms are heavy, so these shares needn't show which atom is held most loosely.", "A separate calculation of its harmonic spectrum, by frozen waves, found no imaginary mode at its own wavevectors."]}, "run_times": {"this_property": ["Drawing of randomly displaced supercells: 11 s on 4 vCPUs (AMD EPYC).", "r²SCAN+U single point, 40 runs (spin-polarised): from 29 s (252 atoms, 1 k-point) to 3.1 min (420 atoms, 2 k-points) on 16 vCPUs, summing to 60 min.", "PBEsol+U single point, 2 runs (84 atoms, spin-polarised): 19 s (12 k-points) and 37 s (54 k-points) on 16 vCPUs (AMD EPYC).", "PBEsol+U relaxation (84 atoms, 12 k-points, spin-polarised, 8 steps): 40 s on 16 vCPUs (AMD EPYC).", "PBEsol+U single point with band energies, 3 runs (84 atoms, 54 k-points, spin-polarised): from 34 s (bands at 11 k-points) to 2.3 min (bands at 55 k-points) on 16 vCPUs (AMD EPYC), summing to 3.7 min.", "PBEsol+U DFPT permittivity and Born charges with their ground state (84 atoms, 12 k-points, further k-points of its own for the field's response, spin-polarised): 2.2 min on 16 vCPUs (AMD EPYC).", "phono3py and FourPhonon, phonon Boltzmann transport with three-phonon scattering and randomly sampled four-phonon processes, after a fit of force constants to given forces (42 atoms, 126 three-phonon q-points): 22 min on 16 vCPUs (AMD EPYC).", "Together these used 24 vCPU-hours."]}}